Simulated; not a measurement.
{"formula": "C8H14CaN4O8S2", "space_group": "P-1", "property": "effective masses", "method": {"name": "r²SCAN+rVV10 without spin–orbit coupling or phonons, as the bare bands' conductivity masses, averaged over each edge's carriers at 300 K", "program": "The DFT code and BoltzTraP2 26.3.1"}, "notes": ["A carrier's mass is the harmonic mean over directions.", "The distance to the next band is the least at one k-point, among the states within 0.1 eV of the edge.", "A density-of-states mass gives the effective density of states at 300 K, and can lie under the conductivity mass where a band isn't parabolic.", "Coordinates of k are in the reciprocal axes of the conventional cell.", "The remaining notes are on the crystal's structure and ground state.", "In a crystal of molecules, the gap in r²SCAN+rVV10 was typically 35 to 45% narrower than by G₀W₀ in our tests."], "values": {"electron_mass_mₑ": 5.6, "electron_masses_by_direction_mₑ": {"at 27° from [10−1]": 3.9, "at 17° from [101]": 5.9, "at 10° from the normal to the ac plane": 9.5}, "electron_density_of_states_mass_mₑ": 5.2, "effective_density_of_conduction_states_at_300_K_per_cm3": 3e+20, "conduction_bottom_at": "zone-boundary point k = (0, 0, 0.5)", "distance_to_the_next_conduction_band_eV": 0.0, "hole_mass_mₑ": 12, "hole_masses_by_direction_mₑ": {"at 8° from b": 9.1, "at 19° from [1−11]": 12, "at 24° from [10−1]": 16}, "hole_density_of_states_mass_mₑ": 9.5, "effective_density_of_valence_states_at_300_K_per_cm3": 7.3e+20, "valence_top_at": "near k = (−0.33, 0.37, 0.36)", "distance_to_the_next_valence_band_eV": 0.0}, "structure": {"cell": {"a": 8.229, "b": 8.974, "c": 10.433, "alpha": 77.25, "beta": 85.99, "gamma": 71.57}, "sites": [["Ca", "2i", 0.0485, 0.2425, 0.2915], ["C", "2i", 0.2603, 0.444, 0.9917], ["C", "2i", 0.315, 0.5001, 0.8651], ["C", "2i", 0.3628, 0.3061, 0.0733], ["C", "2i", 0.3578, 0.1703, 0.6885], ["C", "2i", 0.3885, 0.9151, 0.4415], ["C", "2i", 0.4025, 0.3453, 0.4845], ["C", "2i", 0.4137, 0.7126, 0.0937], ["C", "2i", 0.4434, 0.7711, 0.5336], ["O", "2i", 0.0353, 0.1767, 0.0851], ["O", "2i", 0.0353, 0.514, 0.288], ["O", "2i", 0.067, 0.9753, 0.6544], ["O", "2i", 0.0713, 0.7225, 0.4967], ["O", "2i", 0.2304, 0.614, 0.7792], ["O", "2i", 0.252, 0.0299, 0.4459], ["O", "2i", 0.3243, 0.2375, 0.1852], ["O", "2i", 0.3413, 0.4808, 0.4093], ["N", "2i", 0.3078, 0.308, 0.597], ["N", "2i", 0.4742, 0.7646, 0.9747], ["N", "2i", 0.4821, 0.4191, 0.8303], ["N", "2i", 0.4934, 0.9373, 0.3335], ["H", "2i", -0.016, 0.6155, 0.227], ["H", "2i", 0.0605, 0.8079, 0.9717], ["H", "2i", 0.0539, 0.819, 0.4272], ["H", "2i", 0.1191, 1.0004, 0.7247], ["H", "2i", 0.1142, 0.0712, 0.0786], ["H", "2i", 0.1404, 0.5232, 0.3193], ["H", "2i", 0.1438, 0.9868, 0.577], ["H", "2i", 0.1331, 0.5036, 0.0232], ["H", "2i", 0.1757, 0.6447, 0.4732], ["H", "2i", 0.1919, 0.3886, 0.6107], ["H", "2i", 0.3654, 0.7456, 0.6183], ["H", "2i", 0.3999, 0.8714, 0.9203], ["H", "2i", 0.4492, 0.0457, 0.2672], ["H", "2i", 0.471, 0.5382, 0.2598], ["S", "2i", 0.2171, 0.8061, 0.1471], ["S", "2i", 0.2415, 0.1371, 0.826]], "relaxed_in": "r²SCAN+rVV10", "starting_structure": "a measured one from the Crystallography Open Database"}, "ground_state": {"method": "r²SCAN+rVV10", "program": "dft", "energy_above_hull_meV_per_atom": 95, "magnetic_order": "none"}, "notes_on_the_results": {"notes": ["The remaining notes are on the crystal's structure and ground state.", "Its volume ends 5% smaller than in the measured structure from which it began. The calculation leaves out thermal and zero-point expansion."], "on_the_method": {"known_error": "We have no test on crystals of molecules or on bands as narrow as its electrons' and holes', whose masses depend strongly on the functional, and whose real carriers often hop as small polarons."}}, "run_times": {"this_property": ["r²SCAN+rVV10 single point with band energies, 6 runs (74 atoms, 18 k-points): from 17 s (bands at 1 k-point) to 3.6 min (bands at 320 k-points) on 16 vCPUs (Intel Xeon), summing to 9.1 min.", "BoltzTraP2, band interpolation and Boltzmann transport (74 atoms, 10 bands, 366 irreducible k-points): 5 s on 4 vCPUs (AMD EPYC).", "Together these used 2.4 vCPU-hours."]}}